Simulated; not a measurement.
{"formula": "Sr7YbIr2O12", "space_group": "R32", "property": "magnetic ground state among collinear orders", "method": {"name": "r²SCAN", "program": "dft", "known_error": "On compounds of Ce, Yb and the actinides in our tests, it told rightly whether a magnet has a net moment or is an antiferromagnet in 29 of 41, and gave moments to 30 of 43 that have no magnetic order. Its competing phases and elements may have used any of our builds. Put on one zero, their energies agreed within 0.13 meV per atom in nine of ten, but about one magnetic run in fifty ended in another state."}, "notes": ["The moments are spins alone, and a site's is that within a sphere whose radius is about 0.4 of its atom's shortest bond.", "A label such as O1 counts that element's sites, in the structure's order.", "The values with spin–orbit coupling rest on a further run, with no atom moved and the spins started along c. All the others leave it out.", "r²SCAN binds trivalent Yb too weakly, by about 0.6 eV for each Yb atom beyond its usual error, and divalent YbCl₂ by 0.4, in our tests against measurement. It also puts Yb's filled 4f levels too high, which narrows the gap of a compound of divalent Yb or closes it.", "r²SCAN can give a metal moments that are too large, or that the real one lacks, and can choose the wrong order."], "caution": "Some of these results are doubtful; see the notes after them.", "structure": {"cell": {"a": 9.764, "c": 11.58}, "sites": [["Sr", "3a", 0, 0, 0], ["Sr", "9d", 0.3651, 0, 0], ["Sr", "9e", 0.6325, 0, 0.5], ["Yb", "3b", 0, 0, 0.5], ["Ir", "6c", 0, 0, 0.2561], ["O", "18f", 0.0246, 0.8445, 0.6358], ["O", "18f", 0.0247, 0.1827, 0.1523]], "relaxed_in": "r²SCAN", "starting_structure": "a guess, made by putting other elements into another crystal's structure, and relaxing or resizing it with learned potentials"}, "values": {"magnetic_order": "ferromagnetic", "kind_of_order_is_decided_in_this_method": true, "net_moment_μB_per_formula_unit": 2.0, "magnetisation_T": 0.073, "site_moments_μB": {"Yb": 0.74, "Ir": 0.29, "O1": 0.04, "O2": 0.04}, "spin_polarisation_at_fermi_level_percent": -100, "whole_band_gap_of_the_insulating_spin_eV": 2.96, "with_spin_orbit": {"sizes_of_spin_moments_μB": {"Yb": 0.66, "Ir": 0.23}, "net_spin_moment_μB_per_formula_unit": 1.61}, "without_it_on_the_same_k_points": {"sizes_of_spin_moments_μB": {"Yb": 0.74, "Ir": 0.29}, "net_spin_moment_μB_per_formula_unit": 2.0}, "list_of_orders": [{"order": "parallel spins", "energy_meV_per_magnetic_atom": 0}, {"order": "spins opposed in none of the Ir–Ir pairs at 5.65 Å, 1/3 at 5.91 Å, none of the Ir–Yb pairs at 2.82 Å and 1/3 at 5.73 Å", "energy_meV_per_magnetic_atom": 24}, {"order": "spins opposed in none of the Ir–Ir pairs at 5.65 Å, 2/3 at 5.91 Å, none of the Ir–Yb pairs at 2.82 Å and 2/3 at 5.73 Å", "energy_meV_per_magnetic_atom": 24}, {"order": "Ir opposed to Yb (spins opposed in none of the Ir–Ir pairs at 5.65 Å, none at 5.91 Å, all of the Ir–Yb pairs at 2.82 Å and all at 5.73 Å) (0.2 μB on Ir)", "energy_meV_per_magnetic_atom": 27}, {"order": "spins opposed in all of the Ir–Ir pairs at 5.65 Å, 1/3 at 5.91 Å, half of the Ir–Yb pairs at 2.82 Å and half at 5.73 Å", "energy_meV_per_magnetic_atom": 27}]}, "ground_state": {"method": "r²SCAN", "program": "dft", "energy_above_hull_meV_per_atom": 8}, "notes_on_the_results": {"notes": ["By their coarse meshes of k-points, the list's energies can be several meV off.", "The polarisation is averaged over about 0.1 eV, and is negative since it favours the minority spin.", "This is the lowest state found from 17 collinear starts. The list's distances and energies, per Yb, are from rougher runs with fewer k-points, on the structure relaxed from parallel spins. With the two compared states relaxed and with the full k-points, the best other state (spins opposed in none of the Ir–Ir pairs at 5.65 Å, 2/3 at 5.91 Å, none of Ir–Yb at 2.82 Å and 2/3 at 5.73 Å) lies 8.8 meV per Yb higher. The list leaves out further states, from +31 up.", "The Ir ions lie on a symmetry axis and, by a rough count from the net moment, may have their d level partly filled. Uniform strains that split it led to no clearly lower state, but no run started from a Jahn–Teller distortion that alternates from ion to ion. So r²SCAN could have missed a gap that needs such a distortion, or an order of the orbitals or charges.", "The ground state's Fermi level lies about 0.5 eV below a gap of about 2.3 eV, with 2 holes between them for every 22 atoms. It is a half-metal, with its gap in the majority spin.", "With an open 4f shell on Yb, the crystal may really have a gap: in our tests r²SCAN left none in NaYbS₂, to which HSE06 gave 2.2 eV."]}}